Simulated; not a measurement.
{"formula": "RbAgScCl5", "space_group": "C2/c", "property": "orbital make-up of the electronic states", "method": {"name": "r²SCAN+rVV10, with Löwdin's projections of the states", "program": "our DFT code", "known_error": "In our tests on 61 crystals, our DFT code and VASP agreed within 0.05 eV on a centre and 1 point on a share nine times in ten, but another choice of orbitals often changes a share by 10 to 60% of itself, and typically moves a centre by 0.1 eV, or by 0.3 for an early metal's d and 0.7 for a metal's p."}, "notes": ["Our DFT code projects the states on free atoms' orbitals, made orthogonal by Löwdin's method, and our own script averages over energy, so counts and shares are approximate.", "A shell's centre is the mean energy of the middle 80% of its filled states, over all its element's atoms, and its marks are the means around their 10% and 90% points. Its count includes its share of the bonds, so a formally empty shell has one too.", "Energies are from the valence-band top, and states are counted down to −12 eV, or −17 for Rb 4p, Sc 3d and Cl 3p. A shell may have gaps between its marks, so its centre is a mean and needn't be a level. Weight in a distant band can pull a mark far out, and the centre too.", "The shares of the highest filled and the lowest empty state are means over any states that are degenerate with them. Those within 0.3 eV can differ, since a flatter band nearby can outweigh that state.", "The rest of the states lies in shells that aren't named, such as most elements' outer s, or in no orbital, as between the atoms. Most metals' empty p shells aren't projected on, so their neighbours' counts and shares take in part of that weight.", "The d shell of Sc is wide enough to take in part of the neighbours' states, so its weight in the filled states can be too high.", "These states are calculated without spin–orbit coupling, which would split Rb 4p.", "The remaining notes are on the crystal's structure and ground state.", "r²SCAN+rVV10 puts Cu's and Ag's filled d levels too high, so such a compound's gap is typically 1 to 2 eV too narrow, and can close."], "structure": {"cell": {"a": 8.108, "b": 11.925, "c": 9.434, "beta": 105.73}, "sites": [["Rb", "4e", 0, 0.3477, 0.25], ["Ag", "4e", 0, 0.6675, 0.25], ["Sc", "4a", 0, 0, 0], ["Cl", "4e", 0, 0.071, 0.25], ["Cl", "8f", 0.1003, 0.1892, 0.5867], ["Cl", "8f", 0.1965, 0.4406, 0.9646]], "relaxed_in": "r²SCAN+rVV10", "starting_structure": "a calculated one from the Alexandria database"}, "values": {"filled_shells": {"Rb 4p": {"electrons_per_atom": 6.0, "centre_eV": -9.28, "lower_mark_eV": -9.3, "upper_mark_eV": -9.2}, "Ag 4d": {"electrons_per_atom": 9.9, "centre_eV": -1.63, "lower_mark_eV": -3.4, "upper_mark_eV": -0.4}, "Sc 3d": {"electrons_per_atom": 1.5, "centre_eV": null, "lower_mark_eV": null, "upper_mark_eV": -1.3}, "Cl 3p": {"electrons_per_atom": 5.6, "centre_eV": -2.4, "lower_mark_eV": -3.7, "upper_mark_eV": -0.9}}, "shares_within_0.3_eV_of_the_valence_band_top_percent": {"Cl 3p": 49, "Ag 4d": 47, "Sc 3d": 2, "the rest": 2}, "shares_within_0.3_eV_of_the_conduction_band_bottom_percent": {"Sc 3d": 87, "Cl 3p": 6, "the rest": 7}, "shares_of_the_highest_filled_state_percent": {"Cl 3p": 55, "Ag 4d": 44, "the rest": 2}, "shares_of_the_lowest_empty_state_percent": {"Sc 3d": 85, "Cl 3p": 3, "the rest": 12}}, "ground_state": {"method": "r²SCAN+rVV10", "program": "our DFT code", "energy_above_hull_meV_per_atom": 44, "magnetic_order": "none"}, "notes_on_the_results": {"notes": ["Part of Sc 3d lies far down, among the s bands, which pull its lower mark down to −11.6 eV, and can pull its centre too, which comes out at −3.50 eV, so neither is given as a value.", "The highest energy at which Rb 4p holds most of the states is −9.21 eV, and the next band begins 4.65 eV above that."]}, "run_times": {"this_property": ["Our DFT code, r²SCAN+rVV10 single point with density of states (16 atoms, 48 k-points, 486-point k-mesh for the density of states): 60 s on 16 vCPUs (Intel Xeon)."]}}